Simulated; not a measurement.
{"material": "amorphous Si₅₆C₄₄ at 2.113 g/cm³", "family": "covalent amorphous films", "design": {"base": "C", "second": "Si", "second_percent": 56, "third": null, "third_percent": 0, "fourth": null, "fourth_percent": 0, "packing": 83}, "method": "VASP, version 6.6.1. Learned potentials (NEP89, and with Si also a NEP fitted to PBEsol) cool six melts of 100 to 155 atoms at the design's density, with springs that keep H₂, N₂ and O₂ from forming, and with Si also keep O from bonding to C or H. Each melt is cooled at four rates, and PET-MAD anneals the lowest in energy of those with no crystallites or stacked layers, so a design can end amorphous only because it was cooled faster. r²SCAN+rVV10 (PAW, one k-point) relaxes each glass's atoms at 0 K, and gives its stresses under strains of 1.5%, in which the potential proposes how the ions follow. Directions in which it slides are pinned, which can raise a modulus and lower κ, and a cell over 1.6 times as stiff as the median is left out. On four cells, r²SCAN gives the spectrum of independent electrons, whose empty bands are raised by HSE06's shift, and a finite field gives ε∞ and the Born charges, for κ. Where those miss their sum rule by over 0.015 e an atom the field is run again, and one that stays over 0.1 is left out. The index is from that ε∞, with the spectrum's dispersion. A cell has no ε∞ where its r²SCAN gap at the field's one k-point is under 0.25 eV, or where ε∞ differs by over 1.4 times between axes, is over 20, or lies far above its own spectrum's sum. Each cell's numbers of atoms are rounded so that it has an even number of electrons. The random starts are fixed, so a design always gives the same cells, and designs a point or two apart often share some.", "check_against_measurements": {"summary": "Against measurements on deposited films, at their measured densities, this method's mean error, and its root-mean-square error in a change, were: Young's modulus 15% high and 31% (9 cases, and 4 with no value); index 31% high and 76% (10 cases, and 7 with no value); dielectric constant κ 4% low and 23% (13 cases, and 1 with no value). Over amorphous materials of all sorts, they were 1% high and 2% for 50 bond lengths, and 1% high and 13% for 53 coordination numbers. The index did no better than predicting no change. No formation energy or thermal conductivity was compared.", "properties": {"Young's modulus": {"bar": "missed, with an error in a change of 31%, against a bar of 22% and 143% for predicting no change", "least_change_taken_as_resolved": "37%"}, "dielectric constant κ": {"bar": "missed, with an error in a change of 23%, against a bar of 15% and 40% for predicting no change", "least_change_taken_as_resolved": "27%"}, "mean bond length": {"bar": "missed, with an error in a change of 2.7% among films, against a bar of 2% and 22% for predicting no change", "least_change_taken_as_resolved": "4%"}, "mean coordination number": {"bar": "missed, with an error in a change of 13% (15% among films), against a bar of 10% and 69% for predicting no change", "least_change_taken_as_resolved": "17%"}}, "failed": {"refractive index": "an error in a change of 76%, against a bar of 3.5% and 18% for predicting no change"}}, "no_result": "Too few cells gave a relaxed glass. 1 of the 6 melts ended with crystallites or stacked layers, and is left out. At this density 5 of the 6 melts ended with a large hole, or with no network that runs through the cell in all three directions, and are left out.", "run_times": ["melt and quenches on learned NEPs in LAMMPS, and an anneal on PET-MAD-S 1.6, 6 runs (100 atoms): 2,875 to 2,996 s each on 4 vCPUs (AMD EPYC)."]}